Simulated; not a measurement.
{"formula": "NiRhIn2", "space_group": "P4/mmm", "property": "electric field gradients and quadrupole couplings", "method": {"name": "r²SCAN", "program": "our DFT code", "known_error": "In our tests on 74 crystals, 83 quadrupole couplings of various elements lay typically 10% from the measured ones, and within 25% four times in five, though small ones can be far off."}, "notes": ["The gradients are for atoms at rest. Vzz is the tensor's principal value of largest size. A coupling is the size of eQVzz/h, for the isotope's tabulated quadrupole moment Q (Stone, IAEA, INDC(NDS)-0833, 2021).", "Spin–orbit coupling is left out, which can move the gradients at and beside In. In our tests it moved some heavy elements' by next to nothing, and Bi's in Bi₂Se₃ by over half.", "The gradient at Ni is less sure than the known error says. In our repeats of gradients over 0.3 × 10²¹ V/m² that passed our other checks, our DFT code's and VASP's sizes differed by over a quarter at 17 of 48 sites of Ni and 12 of 44 of Ir, against 4% of all others."], "caution": "Some of these results are doubtful; see the notes after them.", "values": {"sites": {"Ni": {"Vzz_1e21_V_per_m2": -1.04, "asymmetry": 0.0, "isotope": "61Ni", "quadrupole_coupling_size_MHz": 4.07, "highest_NQR_line_MHz": 2.03}, "Rh": {"Vzz_1e21_V_per_m2": 1.95, "asymmetry": 0.0}, "In": {"Vzz_1e21_V_per_m2": -1.04, "asymmetry": 0.0, "Vzz_axis": "along c", "isotope": "115In", "quadrupole_coupling_size_MHz": 19.3, "highest_NQR_line_MHz": 3.22}}}, "structure": {"cell": {"a": 3.159, "c": 6.342}, "sites": [["Ni", "1a", 0, 0, 0], ["Rh", "1b", 0, 0, 0.5], ["In", "2h", 0.5, 0.5, 0.2413]], "relaxed_in": "r²SCAN", "starting_structure": "a calculated one from the Alexandria database"}, "ground_state": {"method": "r²SCAN", "program": "our DFT code", "energy_above_hull_meV_per_atom": 71, "magnetic_order": "none"}, "notes_on_the_results": {"notes": ["By Löwdin's projections, In's p orbital along the axis of Vzz holds 0.76 electrons, and the two across it 0.75 each on average. These counts move charge from anions to cations, so they compare only between sites with like neighbours, and to about 0.03 electron. In our tests an imbalance of under 0.2 electron followed the gradient poorly.", "At Ni and Rh, a coarser mesh of k-points may change the gradient by up to a quarter, or by 0.04 × 10²¹ V/m² where it is small."]}, "run_times": {"this_property": ["Our DFT code, r²SCAN single point with electric field gradients (4 atoms, 15,552 k-points): 23 s on 16 vCPUs (AMD EPYC).", "Our DFT code, r²SCAN single point with electric field gradients (4 atoms, 5,832 k-points): 28 s on 4 vCPUs (AMD EPYC).", "Our DFT code, r²SCAN single point (4 atoms, 3,150 k-points): 20 s on 4 vCPUs (AMD EPYC).", "Together these used 9.3 vCPU-minutes."]}}